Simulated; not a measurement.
{"material": "amorphous SiO₂/largely crystalline HfO₂ with an oxide layer of 75% Ti and 25% Tb", "family": "dipole layers between amorphous silica and largely crystalline hafnia", "design": {"dopant": "Tb", "codopant": "Ti", "share": 75}, "added_cations_1e14_per_cm2": {"Tb": 1.81, "Ti": 5.44}, "method": "Learned potentials made this structure. NEP89 quenched the two films, and PET-MAD relaxed them, and then, with every mass set to 25 u, melted the middle of the stack at 5000 K, held it at 3200 K for 4.5 ps, cooled it to 1400 K in 9 ps and then to 100 K, and relaxed it. r²SCAN in our DFT code at 500 eV (PAW, Γ point, dipole correction) then relaxed it for up to 12 steps, towards 0.12 eV/Å. Atoms tagged 0 stayed where the potentials put them, and those tagged 2 moved as one body. The undoped stacks' and crystalline oxides' values were calculated beforehand in our DFT code, with the same PAW files. A threshold shift is the vacuum step of a blank, which is the same stack with a layer of HfO₂, less this stack's. The learned potential is poor for open 4f shells, so it melted Y in place of Tb, and only the DFT relaxation tells the two apart. There Tb is trivalent, with its 4f electrons held in the core, so their levels are left out of the gap.", "check_against_measurements": "This method missed its check: for six elements, differences between mean shifts were 0.32 V off, where 0.25 was allowed and predicting no change gives 0.44. That supports a large change's direction, and not its size. The other quantities are unchecked. No measured shift was compared for Tb. Measured with Ti alone, in other stacks: about +0.25 V for 1 nm of its oxide (Maeng et al., Applied Physics Letters 96, 082905, 2010).", "limits": "There is no silicon channel, gate metal or fixed charge, and the layer was put at the interface by hand. The potentials have no explicit long-range electrostatics. PET-MAD's energies favour large dipoles more than r²SCAN's do, so it probably exaggerates differences between layers. The slab's free faces can set its gap. The melt's height is fixed by an assumed volume for each oxide, which the added thickness mostly repeats.", "note": "This is one small glass. Its step scatters from glass to glass by 0.6 to 1.2 V, depending on the layer, so only the mean of many is a prediction. A state's shares are as our DFT code divides it among the atoms, and another division would give other shares.", "caution": "Some of these results are doubtful; see the notes after them.", "zero_of_the_shifts": "The blank only adds HfO₂ to HfO₂, which should shift nothing, yet its vacuum step lies 0.26 ± 0.05 V from that of the stack with no layer, for an unknown cause. So the zero of these shifts is unsure by about that much, and those from the blank were mostly more negative than the measured ones. This layer's mean shift is negative from the blank and positive from the stack with no layer, so the calculation doesn't show which way it moves a threshold.", "threshold_shift_of_all_cells_V": {"mean": -0.127, "standard_error": 0.06, "cells": 128, "mean_from_the_stack_with_no_layer": 0.138}, "r2SCAN": {"vacuum_step_hafnia_less_silica_eV": -1.819, "slab_gap_eV": 2.588, "highest_filled_state_shares": {"Si": 0.04, "O": 0.94, "Hf": 0.0, "Ti": 0.0, "Tb": 0.01}, "lowest_empty_state_shares": {"Si": 0.01, "O": 0.2, "Hf": 0.01, "Ti": 0.78, "Tb": 0.0}, "threshold_shift_V": -0.156, "largest_force_left_eV_per_angstrom": 0.156, "dopants": {"Tb": {"effective_coordination_number": 5.29, "oxygen_bond_angstrom": 2.274, "share_of_its_oxygens_on_Si": 0.64, "share_of_its_oxygens_on_Hf": 0.27}, "Ti": {"effective_coordination_number": 4.31, "oxygen_bond_angstrom": 1.885, "share_of_its_oxygens_on_Si": 0.32, "share_of_its_oxygens_on_Hf": 0.45}}, "Si_O_Si_bridges": 41, "oxygens_on_one_Si": 14, "O_O_bonds": 0}, "structure_from_the_learned_potentials": {"cell_angstrom": [10.5, 10.5, 29.0], "elements": "Si Si O O O Si O Si Si O O Si O O Si O O O O O O Si O O Si Si Si Si O O O Si O O O O Si O Si O O O O O Si O O O Si O O Si O Si O O Si O O O Si O Si O O O O O Si O Si O O O O Hf O Hf O Hf O O Hf O Hf Hf O O Hf O O O Hf O Hf O Hf O O O Hf O Hf O Hf Hf O Hf O O O O O O O O O O O O Hf O O O O Hf Hf O O Hf O O O Hf Hf Hf O Hf O O Hf O O O O Ti O O O Tb O O O Ti Ti O O O Tb O O O Ti Ti O Ti O", "tags": "01101100010001111011011010111101100111011111110010010011101000001100010021211111222212222112121221111122111221211121212122121212122221222111221111111111111111111111111", "positions_angstrom": [[5.265, 9.789, 6.227], [7.51, 5.833, 9.268], [2.057, 5.992, 16.29], [4.364, 3.748, 6.632], [8.54, 5.212, 10.383], [0.413, 4.554, 13.067], [2.082, 4.79, 7.282], [4.171, 7.804, 8.24], [0.012, 1.104, 6.954], [4.193, 1.126, 12.038], [4.382, 6.175, 7.959], [0.307, 8.926, 5.962], [2.952, 1.602, 7.437], [3.823, 10.171, 14.975], [9.717, 8.818, 11.107], [4.039, 7.172, 14.927], [5.229, 6.99, 11.975], [5.263, 8.869, 7.604], [9.194, 2.561, 10.484], [9.102, 8.664, 15.15], [6.665, 4.502, 8.752], [2.07, 7.96, 12.02], [1.784, 2.917, 9.187], [0.81, 10.486, 6.065], [10.149, 1.95, 14.056], [8.231, 9.89, 6.199], [0.548, 6.092, 16.822], [5.479, 7.977, 10.665], [1.844, 4.088, 13.77], [9.375, 10.363, 10.73], [0.596, 0.721, 8.452], [4.184, 5.628, 11.721], [1.86, 3.416, 16.453], [3.448, 6.298, 5.591], [4.139, 8.991, 5.301], [5.437, 9.593, 10.858], [3.911, 10.404, 11.09], [6.301, 3.05, 10.984], [2.056, 1.378, 8.77], [0.763, 8.324, 11.158], [8.948, 8.416, 12.52], [7.635, 1.083, 12.337], [6.613, 7.099, 9.892], [4.712, 4.893, 13.061], [9.742, 4.108, 10.27], [3.714, 2.464, 14.926], [1.498, 8.148, 5.171], [10.365, 4.466, 8.758], [9.002, 1.263, 11.477], [6.758, 9.815, 5.54], [2.825, 8.132, 7.382], [5.635, 3.625, 9.686], [8.307, 6.558, 8.051], [2.994, 7.885, 5.774], [4.089, 7.837, 9.812], [2.961, 0.431, 9.798], [2.15, 2.968, 14.937], [8.932, 0.849, 6.591], [9.206, 8.058, 9.796], [9.318, 9.075, 5.273], [3.603, 5.219, 6.852], [0.397, 2.699, 6.843], [4.455, 2.186, 7.238], [5.073, 0.924, 6.401], [4.456, 4.723, 10.366], [0.342, 4.318, 11.455], [5.297, 2.321, 8.637], [10.45, 8.149, 7.38], [1.056, 3.74, 7.952], [2.739, 6.456, 11.756], [9.045, 8.014, 8.21], [8.076, 9.159, 7.632], [2.092, 5.754, 23.769], [2.19, 1.886, 19.893], [9.088, 5.754, 23.766], [9.133, 8.684, 18.315], [7.148, 4.695, 18.259], [2.067, 3.353, 18.424], [9.137, 7.327, 19.878], [7.186, 0.402, 19.687], [9.081, 2.944, 23.825], [2.087, 0.503, 23.775], [0.339, 1.795, 23.403], [0.343, 0.542, 21.82], [9.081, 3.547, 18.403], [9.094, 9.632, 22.306], [9.093, 0.505, 23.777], [0.338, 3.268, 22.017], [3.84, 7.043, 23.401], [5.51, 4.653, 20.211], [5.705, 7.166, 19.759], [5.59, 8.193, 23.829], [7.357, 6.158, 19.685], [5.585, 0.503, 23.762], [2.215, 8.781, 18.249], [7.348, 0.536, 21.819], [2.091, 4.381, 22.298], [9.173, 4.713, 20.098], [2.013, 4.672, 20.082], [8.11, 2.076, 19.118], [5.501, 3.406, 18.533], [5.475, 9.906, 20.21], [9.085, 4.379, 22.3], [7.326, 5.79, 21.819], [0.433, 6.15, 19.782], [3.895, 0.721, 19.649], [0.215, 2.341, 18.526], [5.583, 4.383, 22.302], [2.092, 2.945, 23.826], [5.595, 1.867, 19.78], [2.09, 8.196, 23.827], [9.791, 6.106, 15.844], [6.148, 2.338, 16.95], [8.51, 3.844, 16.468], [7.344, 8.514, 22.017], [9.127, 10.04, 20.134], [5.585, 5.751, 23.78], [7.561, 9.799, 18.071], [3.828, 0.534, 21.814], [0.35, 4.925, 18.034], [5.591, 9.625, 22.298], [5.582, 2.944, 23.826], [2.127, 9.894, 20.101], [3.841, 8.51, 22.009], [6.859, 3.534, 14.374], [3.835, 1.794, 23.395], [4.532, 1.089, 16.126], [3.837, 3.258, 22.001], [3.942, 4.831, 18.106], [7.339, 7.043, 23.403], [0.343, 8.514, 22.007], [0.344, 5.791, 21.814], [7.332, 3.264, 22.007], [0.48, 0.69, 19.724], [0.343, 7.047, 23.397], [2.092, 9.631, 22.3], [3.844, 5.787, 21.818], [4.0, 6.191, 19.731], [1.115, 1.723, 14.697], [8.929, 1.337, 14.962], [7.336, 1.797, 23.397], [9.095, 8.193, 23.829], [3.829, 7.389, 17.851], [6.218, 0.947, 14.917], [1.659, 8.156, 13.582], [9.287, 7.243, 14.121], [1.904, 8.744, 16.288], [3.655, 10.235, 17.88], [10.19, 1.236, 12.618], [7.717, 10.022, 13.942], [5.785, 5.8, 16.038], [6.232, 8.331, 13.995], [7.988, 6.942, 17.643], [3.906, 6.184, 16.558], [2.856, 8.684, 14.842], [9.855, 3.535, 13.809], [0.357, 9.867, 18.219], [3.802, 2.254, 17.981], [5.544, 2.54, 12.853], [2.17, 7.248, 19.784], [7.674, 6.265, 14.483], [3.121, 9.181, 11.832], [7.422, 2.442, 15.514], [5.761, 6.696, 14.082], [0.006, 6.083, 13.315], [7.712, 5.649, 16.338], [0.411, 7.346, 17.914]]}, "structure_after_r2SCAN": {"cell_angstrom": [10.5, 10.5, 29.0], "elements": "Si Si O O O Si O Si Si O O Si O O Si O O O O O O Si O O Si Si Si Si O O O Si O O O O Si O Si O O O O O Si O O O Si O O Si O Si O O Si O O O Si O Si O O O O O Si O Si O O O O Hf O Hf O Hf O O Hf O Hf Hf O O Hf O O O Hf O Hf O Hf O O O Hf O Hf O Hf Hf O Hf O O O O O O O O O O O O Hf O O O O Hf Hf O O Hf O O O Hf Hf Hf O Hf O O Hf O O O O Ti O O O Tb O O O Ti Ti O O O Tb O O O Ti Ti O Ti O", "tags": "01101100010001111011011010111101100111011111110010010011101000001100010021211111222212222112121221111122111221211121212122121212122221222111221111111111111111111111111", "positions_angstrom": [[5.265, 9.789, 6.227], [7.5, 5.835, 9.253], [2.418, 6.23, 15.95], [4.364, 3.748, 6.632], [8.536, 5.248, 10.386], [0.557, 4.641, 12.897], [2.082, 4.79, 7.282], [4.171, 7.804, 8.24], [0.012, 1.104, 6.954], [4.229, 1.21, 12.013], [4.382, 6.175, 7.959], [0.307, 8.926, 5.962], [2.952, 1.602, 7.437], [4.16, 10.496, 14.731], [9.908, 8.946, 10.986], [4.281, 7.543, 14.618], [5.301, 7.045, 11.915], [5.263, 8.869, 7.604], [9.248, 2.619, 10.437], [9.443, 8.985, 15.285], [6.665, 4.502, 8.752], [2.102, 7.996, 12.025], [1.792, 2.917, 9.183], [0.81, 10.486, 6.065], [10.382, 2.064, 13.954], [8.231, 9.89, 6.199], [0.951, 6.411, 16.543], [5.494, 8.032, 10.596], [2.003, 4.274, 13.586], [9.576, 10.471, 10.583], [0.596, 0.721, 8.452], [4.245, 5.654, 11.716], [2.021, 3.666, 16.269], [3.448, 6.298, 5.591], [4.139, 8.991, 5.301], [5.422, 9.642, 10.798], [3.939, 10.467, 11.107], [6.371, 3.045, 10.936], [2.056, 1.378, 8.77], [0.953, 8.428, 10.98], [9.288, 8.69, 12.508], [7.795, 1.102, 12.239], [6.61, 7.14, 9.827], [4.808, 4.927, 13.021], [9.749, 4.16, 10.235], [3.914, 2.726, 14.761], [1.498, 8.148, 5.171], [10.365, 4.466, 8.758], [9.149, 1.314, 11.393], [6.758, 9.815, 5.54], [2.825, 8.132, 7.382], [5.646, 3.618, 9.677], [8.307, 6.558, 8.051], [2.994, 7.885, 5.774], [4.064, 7.867, 9.816], [2.932, 0.424, 9.84], [2.348, 3.189, 14.778], [8.932, 0.849, 6.591], [9.24, 8.096, 9.805], [9.318, 9.075, 5.273], [3.603, 5.219, 6.852], [0.397, 2.699, 6.843], [4.455, 2.186, 7.238], [5.073, 0.924, 6.401], [4.488, 4.737, 10.363], [0.447, 4.362, 11.316], [5.297, 2.321, 8.637], [10.45, 8.149, 7.38], [1.056, 3.74, 7.952], [2.814, 6.518, 11.786], [9.045, 8.014, 8.21], [8.076, 9.159, 7.632], [2.413, 6.333, 23.476], [2.469, 2.34, 19.642], [9.408, 6.333, 23.473], [9.462, 9.075, 17.328], [7.457, 5.223, 17.983], [2.362, 3.781, 18.239], [9.479, 7.869, 19.32], [7.54, 0.88, 19.375], [9.402, 3.523, 23.532], [2.407, 1.082, 23.482], [0.66, 2.374, 23.11], [0.663, 1.121, 21.526], [9.349, 4.04, 18.149], [9.415, 10.212, 22.013], [9.413, 1.084, 23.484], [0.659, 3.847, 21.724], [4.16, 7.622, 23.108], [5.796, 5.15, 19.93], [6.005, 7.65, 19.403], [5.91, 8.772, 23.535], [7.709, 6.741, 19.348], [5.906, 1.082, 23.469], [2.51, 9.228, 17.929], [7.668, 1.115, 21.526], [2.411, 4.96, 22.005], [9.456, 5.256, 19.817], [2.367, 5.184, 19.801], [8.12, 2.676, 18.669], [5.891, 3.826, 18.324], [5.834, 10.393, 19.893], [9.406, 4.958, 22.006], [7.646, 6.369, 21.526], [0.7, 6.716, 19.47], [4.197, 1.195, 19.385], [0.412, 2.796, 18.393], [5.903, 4.962, 22.009], [2.413, 3.524, 23.533], [5.871, 2.334, 19.61], [2.41, 8.775, 23.534], [10.198, 6.411, 15.57], [6.328, 2.819, 16.624], [8.788, 4.229, 16.206], [7.665, 9.093, 21.723], [9.432, 10.781, 19.95], [5.906, 6.33, 23.487], [8.019, 10.329, 17.695], [4.148, 1.113, 21.521], [0.674, 5.35, 17.799], [5.911, 10.204, 22.005], [5.903, 3.523, 23.533], [2.455, 10.358, 19.79], [4.162, 9.089, 21.716], [7.194, 3.779, 14.074], [4.155, 2.373, 23.102], [4.797, 1.42, 15.99], [4.158, 3.837, 21.708], [4.29, 5.248, 17.804], [7.66, 7.622, 23.11], [0.663, 9.093, 21.713], [0.665, 6.37, 21.521], [7.653, 3.843, 21.714], [0.752, 1.083, 19.421], [0.663, 7.626, 23.104], [2.412, 10.21, 22.007], [4.165, 6.366, 21.524], [4.304, 6.645, 19.411], [1.383, 1.884, 14.527], [9.191, 1.533, 14.929], [7.656, 2.376, 23.104], [9.416, 8.772, 23.536], [4.094, 7.793, 17.525], [6.484, 1.241, 14.783], [1.52, 8.218, 13.547], [9.839, 7.537, 13.968], [2.273, 9.172, 15.928], [3.992, 10.668, 17.581], [10.339, 1.293, 12.544], [7.951, 10.252, 13.934], [6.062, 6.131, 15.685], [6.44, 8.645, 13.719], [8.212, 7.384, 17.184], [4.206, 6.553, 16.27], [3.133, 9.094, 14.435], [10.052, 3.635, 13.693], [0.655, 10.259, 17.89], [4.116, 2.694, 17.8], [5.608, 2.67, 12.844], [2.467, 7.747, 19.481], [8.052, 6.702, 14.248], [3.207, 9.244, 12.048], [7.704, 2.78, 15.318], [6.023, 7.011, 13.849], [0.057, 6.165, 13.021], [7.965, 6.001, 16.009], [0.845, 7.746, 17.504]]}, "notes_on_the_results": {"known_limit": "Where our DFT code holds a lanthanide's 4f shell in the core, it uses pslibrary's PAW files with an added f projector. That projector was set by agreement with VASP, so a repeat in VASP isn't wholly independent. "}, "run_times": ["melt and quench of 2 cells with the learned potential PET-MAD, 64 runs (167 atoms): 2,082 to 5,155 s each on 4 vCPUs (AMD EPYC, Intel Xeon).", "r²SCAN relaxation in our DFT code, 128 runs (167 atoms): 120 to 1,335 s each on 16 vCPUs (AMD EPYC, Intel Xeon).", "HSE06 single point in our DFT code, 4 runs (167 atoms): 457 to 1,070 s each on 16 vCPUs (AMD EPYC, Intel Xeon)."]}